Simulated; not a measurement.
{"title": "A matched pair for the selective deposition of Mo: Mo(NMe₂)₄, with no inhibitor, on H-terminated Si and on SiO₂", "precursor": "Mo(NMe₂)₄ [tetrakis(dimethylamido)molybdenum]", "co-reactant": "H₂ [hydrogen]", "series": ["Selective deposition: Mo(NMe₂)₄ [tetrakis(dimethylamido)molybdenum], with no inhibitor, on two surfaces. The first is each member in turn, and the second is amorphous SiO₂ with 4.1 OH per nm²", "Selective deposition: each precursor, with no inhibitor, on two surfaces. The first is Si(100)-(2×1), with one H on each dimer atom, and the second is amorphous SiO₂ with 4.1 OH per nm²"], "method": "Plane-wave PAW DFT, on periodic slabs. Learned potentials quenched any glass and proposed the poses and paths, and r²SCAN+rVV10 refined the lowest, so it gives the structures, bond lengths and charges. The other functionals' energies are single points on those structures, with hybrids only where the slab has a gap. A lower pose or path may exist, and only a few sorts of first reaction were searched.", "known_errors": "Such calculations failed our test of whether they predict a measured selectivity. A kinetic rule, which we fixed beforehand, turned their energies into a call of growth on one surface, on the other, or with no selectivity. It was right for 22 of 50 published cases (44%), where always saying “no selectivity” is right for 25. Of the 25 selective cases it got 6 and had 3 backwards, and it called 9 of the other 25 selective. Where all the functionals agreed it was right for 19 of 38. On 24 further cases it got 11, as does that same guess. This tests the slabs, the energies and that rule together, and says nothing of any one energy's accuracy. The simpler comparisons of rates that are given here weren't tested themselves, and neither they nor the methods' agreement should be read as a forecast of whether or where a film grows. Each surface is one small, ideal patch, which is taken to stay as it is. A rate is that of the most reactive site that was found, however scarce, so a face with few such sites can seem as reactive as one with many. Steps, grain boundaries, dirt, later reactions, the precursor's decomposition in the gas and the growth of nuclei are left out, so a ratio of first steps' rates isn't a film's selectivity. This method's transition states missed our check against measurements: r²SCAN+rVV10 put 18 of 19, mostly of small molecules on silicon and metals, lower against the gas than experiments do, and was off by 0.38 eV on average (76% of their mean size, or 3.7 decades in a rate at 250 °C), and rev-vdW-DF2 by 0.30 eV (59%). A second check judged r²SCAN+rVV10's mean errors by pass marks that we fixed beforehand. Its measurements are mostly of small molecules, and its desorptions mostly of weakly bound ones, near 200 K. The 55 free-energy barriers to desorption from metals were 22% off, mostly too high, which passes, but is no better than guessing one value for all (rev-vdW-DF2 was 30% off, mostly too low, and misses). Without Au and Ag r²SCAN+rVV10's error is 32%, which would miss. The 31 on bare oxides and graphite were 18% off, which passes (rev-vdW-DF2 was 29% off, and misses). The 20 prefactors of desorption were 1.5 decades off, mostly too high, which only just passes, but is no better than guessing one value for all. The 16 free-energy barriers to a first reaction on metals were 26% off, mostly too low, which misses (rev-vdW-DF2 was 26% off, mostly too low, and misses). The 14 free-energy barriers to a layer's decomposition on metals were 51% off, mostly too high, which misses, and is no better than guessing one value for all (rev-vdW-DF2 was 50% off, and misses). The worst was four times too high, in a perfect layer that left its fragments no free site, and 3 more layers gave no value. The 10 chances that a precursor reacts at a collision were 4.2 decades off, too high in 8, which misses, and is no better than guessing one value for all (rev-vdW-DF2 was 4.0 decades off, too high in 8, and misses). About half of those references are our estimates from the dose that saturates a face, whereas the calculation is for its best site. The 12 chances that H₂ or CH₄ reacts at a collision with a metal were 1.6 decades off, too high in 12, which passes (rev-vdW-DF2 was 1.0 decades off, too high in 10, and passes). The 43 full layers' densities were 27% off, which misses. On metals the outcome was right for 42 of 43 molecules that react on heating, and 18 of 27 that leave whole, which misses. Another 5 of its slowest cases hadn't ended. No rate was checked for a precursor of Mo, Ru or Hf, on a native oxide, or for any precursor on a layer. Our H-terminated Si(100) is taken to keep all its H, but a dimer's loss of H₂ costs only 2.2 eV on average in r²SCAN+rVV10. So a hot face has some bare dimers, whose reactions are left out, and can outweigh those that are given. The SiO₂ slab isn't in its lowest form. The values here count from the slab as it was prepared, unless they say otherwise.", "definitions": "Energies are electronic ones, in eV, with no zero-point term. A binding energy, a top and a reaction energy count from the surface and the molecule apart, and are negative where they lie lower. A reaction's top is its highest saddle, or what stands in for one, and its products may lie higher still. Its barrier is that top above the whole molecule's bound state, as it's given. No barrier was searched between that state and the gas or a path's start, so the desorption barrier is taken as the binding's size. A reaction's values are those of the site where its path was followed, and its product may lie lower at another. A table of the fastest reaction's rates takes each method's own fastest at each temperature. A star marks what is bound to the surface, and ·H a molecule or ligand that has taken up a hydrogen.", "rates": {"about": "Rates are by transition-state theory, from each named method's energies on r²SCAN+rVV10's structures, with a value for each temperature. The spread is the range of the methods' logarithms. rev-vdW-DF2 and optB88-vdW are close kin, so their agreement shows little. Gases are ideal, with their translation, rigid rotation, symmetry number and spin. Calculated vibrations are r²SCAN+rVV10's harmonic ones, of the whole molecule and of the surface's light atoms that it engages. A small imaginary one counts as real, and any under 50 cm⁻¹ is raised to that. Estimated vibrations come from a rule of ours, which turns a gas's rigid motions into soft vibrations and is fitted to calculated ones, so their prefactors are only typical ones. On 919 calculated states, most of them outside that fit, it misses the free energy's thermal part by 12% on average (about 13-fold in a rate at 280 °C), and by far more with bulky ligands, so it's shifted to match a like calculated state where there is one. Every site is taken to cover 0.2 nm², to match the calculated one, to ignore its neighbours and to trap each molecule that strikes it while it's empty. Desorption follows from that by detailed balance. “At once” marks a constant over kT/h, about 10¹³ s⁻¹, where this theory fails and no spread is given. A reaction's rate is how fast an unreacted site is converted for good, if that were its only reaction. A product can fall back until its by-product leaves, or until a further step uses it up, which is assumed to take a second. Only the time that a site spends unreacted is counted, so a rate can exceed that step's. A reaction with no barrier, whose product lies below the bound molecule, is taken straight from the gas, with no wait as that molecule, so its rate is an upper limit. The rate includes the wait for a molecule, so it can't exceed the collisions, and methods that all reach that limit may still differ on the barrier. Tunnelling, other conformers and a weakly bound molecule's free gliding are left out, so the spread isn't the whole error. These are single steps on an ideal face, and not rates of growth.", "celsius": [150, 250, 350], "pressures_Pa": {"precursor": 10, "co-reactant": 100}}, "surfaces": {"H-terminated Si": {"is": "Si(100)-(2×1), with one H on each dimer atom", "note": "This is the flat monohydride, whereas a wafer that was last cleaned in HF is rougher and richer in H.", "slab's_band_edges_from_the_vacuum_eV": {"r²SCAN+rVV10": {"highest_filled": -5.24, "lowest_empty": -3.56}, "HSE06-D3(BJ)": {"highest_filled": -5.49, "lowest_empty": -3.37}}}, "SiO₂": {"is": "amorphous SiO₂ with 4.1 OH per nm²", "note": "This is one patch of 1.5 nm² of one glass, whose sites differ from each other and from other patches'. It has strained small rings, and hollows about 5 Å deep.", "slab's_band_edges_from_the_vacuum_eV": {"r²SCAN+rVV10": {"highest_filled": -8.15, "lowest_empty": -1.93}, "HSE06-D3(BJ)": {"highest_filled": -9.09, "lowest_empty": -1.75}}}}, "precursor_on_the_clean_surfaces": {"H-terminated Si": {"cell": "1.18 nm², 80 atoms before the gas, 2×2 k-points and 510 eV", "doubts": ["Some of these results are doubtful; see the notes after them."], "whole_molecule": {"held_by": "no bond or hydrogen bond, going by distances", "shortest_distances_Å": {"its H to the face's Si": 3.08}, "binding_energy_eV": {"r²SCAN+rVV10": -0.73, "rev-vdW-DF2": -0.71, "optB88-vdW": -0.93, "HSE06-D3(BJ)": -0.85, "spread": "0.22 eV (30%)"}, "vibrations": "calculated", "desorption": {"log10_prefactor_per_second_at_250_C": 18.2, "log10_rate_constant_per_second": {"r²SCAN+rVV10": [11.0, 12.4, "at once"], "rev-vdW-DF2": [11.2, 12.6, "at once"], "optB88-vdW": [8.6, 10.5, 11.7], "HSE06-D3(BJ)": [9.6, 11.3, 12.4], "spread": [2.6, 2.1, null]}}}, "fastest_reaction_by_r²SCAN+rVV10_at_250_C": {"equation": "Si–H* + Mo(NMe₂)₄ → Si–Mo(NMe₂)₃* + HNMe₂", "doubts": ["Some of these results are doubtful; see the notes after them."], "sort": "exchange of its NMe₂ with the face's Si–H", "lengths_at_its_top_Å": {"Si–H, parting": 1.85, "H–N, forming": 1.3, "Mo–Si, forming": 4.52}, "barrier_eV": {"r²SCAN+rVV10": 0.72, "rev-vdW-DF2": 0.71, "optB88-vdW": 0.78, "HSE06-D3(BJ)": 0.67, "spread": "0.11 eV (15%)"}, "top_eV": {"r²SCAN+rVV10": -0.01, "rev-vdW-DF2": 0.0, "optB88-vdW": -0.15, "HSE06-D3(BJ)": -0.18, "spread": "0.18 eV"}, "reaction_energy_with_the_by_product_in_the_gas_eV": {"r²SCAN+rVV10": -0.52, "rev-vdW-DF2": -0.5, "optB88-vdW": -0.62, "HSE06-D3(BJ)": -0.79, "spread": "0.29 eV (56%)"}, "vibrations": "calculated", "log10_prefactor_per_second_at_250_C": 13.3, "notes_on_the_results": {"doubts": ["Its saddle is that of one stage of the reaction, and wasn't joined to the reactants and the product, so a higher one may lie on the way."]}}, "log10_rate_of_the_fastest_reaction_per_site_per_second": {"r²SCAN+rVV10": [-1.7, -1.6, -1.5], "rev-vdW-DF2": [-1.9, -1.8, -1.6], "optB88-vdW": [0.0, -0.2, -0.4], "HSE06-D3(BJ)": [0.3, 0.0, -0.1], "spread": [2.2, 1.8, 1.5]}, "other_reactions": [{"equation": "Si–H* + Mo(NMe₂)₄ → Si–NMe₂* + MoH(NMe₂)₃", "doubts": ["Some of these results are doubtful; see the notes after them."], "r²SCAN+rVV10": {"reaction_energy_with_the_by_product_in_the_gas_eV": 0.37}, "notes_on_the_results": {"doubts": ["Its top is a constrained structure, and no saddle."]}}, {"equation": "Mo(NMe₂)₄ → Mo(NMe₂)₃* + NMe₂*, opening one of the face's Si–Si bonds", "doubts": ["Some of these results are doubtful; see the notes after them."], "r²SCAN+rVV10": {"top_eV": 0.3, "reaction_energy_eV": -0.5}, "notes_on_the_results": {"doubts": ["At 250 °C its product mostly falls back.", "Its saddle is DFT's version of a proposed path's top, and wasn't joined to the reactants and the product, so a higher one may lie on the way.", "On its path the molecule comes near its periodic image, so the values include that contact."]}}], "notes_on_the_results": {"doubts": ["In r²SCAN+rVV10 the bound molecule closes the slab's gap, so part of an electron has probably moved between them, and the binding may depend more than usual on the cell and the functional.", "D3's coefficients for Mo switch near these structures, by a step of about 0.11 eV for each such atom, so HSE06-D3(BJ)'s values are less sure."]}}, "SiO₂": {"cell": "1.45 nm², 101 atoms before the gas, 1×1 k-points and 540 eV", "whole_molecule": {"held_by": "2 hydrogen bonds between its N and the face's H", "shortest_distances_Å": {"its N to the face's H": 1.6}, "bader_charge_of_the_bound_molecule_e": 0.19, "binding_energy_eV": {"r²SCAN+rVV10": -1.38, "rev-vdW-DF2": -1.27, "optB88-vdW": -1.58, "HSE06-D3(BJ)": -1.42, "ωB97M-V": -1.3, "spread": "0.31 eV (22%)"}, "vibrations": "calculated", "desorption": {"log10_prefactor_per_second_at_250_C": 19.6, "log10_rate_constant_per_second": {"r²SCAN+rVV10": [4.1, 7.1, 9.1], "rev-vdW-DF2": [5.4, 8.1, 10.0], "optB88-vdW": [1.8, 5.2, 7.5], "HSE06-D3(BJ)": [3.7, 6.7, 8.8], "ωB97M-V": [5.1, 7.9, 9.8], "spread": [3.6, 2.9, 2.5]}}}, "fastest_reaction_by_r²SCAN+rVV10_at_250_C": {"equation": "O–H* + Mo(NMe₂)₄ → O–Mo(NMe₂)₃* + HNMe₂", "doubts": ["Some of these results are doubtful; see the notes after them."], "sort": "exchange of its NMe₂ with the face's O–H", "reaction_energy_with_the_by_product_in_the_gas_eV": {"r²SCAN+rVV10": -1.19, "rev-vdW-DF2": -1.06, "optB88-vdW": -1.35, "HSE06-D3(BJ)": -1.28, "ωB97M-V": -1.29, "spread": "0.29 eV (24%)"}, "desorption_barrier_of_the_by_product_eV": {"r²SCAN+rVV10": 0.58, "rev-vdW-DF2": 0.45, "optB88-vdW": 0.6, "HSE06-D3(BJ)": 0.39, "ωB97M-V": 0.6, "spread": "0.21 eV (36%)"}, "vibrations": "calculated", "notes_on_the_results": {"doubts": ["No barrier was found on the path to its product, so its rate is an upper limit."]}}, "log10_rate_of_the_fastest_reaction_per_site_per_second": {"r²SCAN+rVV10": [4.2, 4.1, 4.1], "rev-vdW-DF2": [4.2, 4.1, 4.1], "optB88-vdW": [4.2, 4.1, 4.1], "HSE06-D3(BJ)": [4.2, 4.1, 4.1], "ωB97M-V": [4.2, 4.1, 4.1], "spread": [0.0, 0.0, 0.0]}}}, "co_reactant_on_the_clean_surface": {"H-terminated Si": {"cell": "1.18 nm², 80 atoms before the gas, 2×2 k-points and 510 eV", "whole_molecule": {"held_by": "no bond or hydrogen bond, going by distances", "shortest_distances_Å": {"its H to the face's H": 2.64}, "binding_energy_eV": {"r²SCAN+rVV10": -0.04, "rev-vdW-DF2": -0.05, "optB88-vdW": -0.07, "HSE06-D3(BJ)": -0.08, "ωB97M-V": -0.08, "spread": "0.04 eV"}, "vibrations": "calculated", "desorption": {"log10_prefactor_per_second_at_250_C": 12.4, "log10_rate_constant_per_second": {"r²SCAN+rVV10": ["at once", 12.9, 12.8], "rev-vdW-DF2": [12.8, 12.8, 12.7], "optB88-vdW": [12.6, 12.6, 12.6], "HSE06-D3(BJ)": [12.5, 12.5, 12.4], "ωB97M-V": [12.5, 12.5, 12.5], "spread": [null, 0.4, 0.4]}}}, "fastest_reaction_by_r²SCAN+rVV10_at_250_C": {"equation": "H₂ → H* + H*, opening one of the face's Si–Si bonds", "sort": "scission of its H–H bond", "lengths_at_its_top_Å": {"H–H, parting": 0.88, "Si–Si, parting": 3.15, "H–Si, forming": 1.79}, "barrier_eV": {"r²SCAN+rVV10": 2.54, "rev-vdW-DF2": 2.47, "optB88-vdW": 2.51, "HSE06-D3(BJ)": 2.5, "ωB97M-V": 2.72, "spread": "0.25 eV (10%)"}, "top_eV": {"r²SCAN+rVV10": 2.5, "rev-vdW-DF2": 2.42, "optB88-vdW": 2.44, "HSE06-D3(BJ)": 2.42, "ωB97M-V": 2.64, "spread": "0.22 eV (9%)"}, "reaction_energy_eV": {"r²SCAN+rVV10": -0.21, "rev-vdW-DF2": -0.17, "optB88-vdW": -0.25, "HSE06-D3(BJ)": -0.23, "ωB97M-V": -0.33, "spread": "0.16 eV (76%)"}, "vibrations": "calculated", "log10_prefactor_per_second_at_250_C": 10.6}, "log10_rate_of_the_fastest_reaction_per_site_per_second": {"r²SCAN+rVV10": [-25.9, -20.1, -16.2], "rev-vdW-DF2": [-24.8, -19.3, -15.5], "optB88-vdW": [-25.2, -19.5, -15.7], "HSE06-D3(BJ)": [-24.8, -19.3, -15.5], "ωB97M-V": [-27.5, -21.5, -17.3], "spread": [2.7, 2.2, 1.8]}}}, "co_reactant_on_what_the_precursor_leaves_at_250_C": {"H-terminated Si": {"the_fragment": "It's the product of Si–H* + Mo(NMe₂)₄ → Si–Mo(NMe₂)₃* + HNMe₂. The fragment is taken as given. By r²SCAN+rVV10 at 250 °C and 10 Pa it forms at 10^-1.6 s⁻¹ for each site. That first reaction has doubts of its own. An atom that is called the face's may be the fragment's.", "cell": "1.18 nm², 107 atoms before the gas, 2×2 k-points and 510 eV", "doubts": ["Some of these results are doubtful; see the notes after them."], "whole_molecule": {"held_by": "2 bonds between its H and the face's Mo", "shortest_distances_Å": {"its H to the face's Mo": 1.87}, "its_most_stretched_bond": "H–H, by 14%", "binding_energy_eV": {"r²SCAN+rVV10": -0.3, "rev-vdW-DF2": -0.26, "optB88-vdW": -0.22, "HSE06-D3(BJ)": -0.13, "spread": "0.17 eV (57%)"}, "vibrations": "calculated", "desorption": {"log10_rate_constant_per_second": {"r²SCAN+rVV10": ["at once", "at once", "at once"], "rev-vdW-DF2": ["at once", "at once", "at once"], "optB88-vdW": ["at once", "at once", "at once"], "HSE06-D3(BJ)": ["at once", "at once", "at once"]}}}, "fastest_reaction_by_r²SCAN+rVV10_at_250_C": {"equation": "Mo(NMe₂)₃* + H₂ → MoH(NMe₂)₂* + HNMe₂", "doubts": ["Some of these results are doubtful; see the notes after them."], "sort": "transfer of its hydrogen to the fragment's NMe₂", "lengths_at_its_top_Å": {"H–H, parting": 1.1, "H–N, forming": 1.26, "Mo–H, forming": 1.92}, "barrier_eV": {"r²SCAN+rVV10": 1.13, "rev-vdW-DF2": 1.13, "optB88-vdW": 1.16, "HSE06-D3(BJ)": 1.04, "spread": "0.12 eV (11%)"}, "top_eV": {"r²SCAN+rVV10": 0.84, "rev-vdW-DF2": 0.87, "optB88-vdW": 0.94, "HSE06-D3(BJ)": 0.91, "spread": "0.10 eV (12%)"}, "reaction_energy_with_the_by_product_in_the_gas_eV": {"r²SCAN+rVV10": 0.79, "rev-vdW-DF2": 0.83, "optB88-vdW": 1.06, "HSE06-D3(BJ)": 0.83, "spread": "0.27 eV (34%)"}, "desorption_barrier_of_the_by_product_eV": {"r²SCAN+rVV10": 0.66, "rev-vdW-DF2": 0.59, "optB88-vdW": 0.78, "HSE06-D3(BJ)": 0.81, "spread": "0.22 eV (33%)"}, "vibrations": "calculated", "log10_prefactor_per_second_at_250_C": 13.8, "notes_on_the_results": {"doubts": ["Another proposed path, which might be lower, came to nothing in DFT."]}}, "log10_rate_of_the_fastest_reaction_per_site_per_second": {"r²SCAN+rVV10": [-6.5, -4.5, -3.2], "rev-vdW-DF2": [-6.9, -4.9, -3.5], "optB88-vdW": [-7.7, -5.5, -4.0], "HSE06-D3(BJ)": [-7.4, -5.2, -3.8], "spread": [1.2, 1.0, 0.8]}, "notes_on_the_results": {"doubts": ["D3's coefficients for Mo switch near these structures, by a step of about 0.11 eV for each such atom, so HSE06-D3(BJ)'s values are less sure."]}}, "SiO₂": {"the_fragment": "It's the product of O–H* + Mo(NMe₂)₄ → O–Mo(NMe₂)₃* + HNMe₂. The fragment is taken as given. By r²SCAN+rVV10 at 250 °C and 10 Pa it forms at 10^4.1 s⁻¹ for each site. An atom that is called the face's may be the fragment's.", "cell": "1.45 nm², 128 atoms before the gas, 1×1 k-points and 540 eV", "doubts": ["Some of these results are doubtful; see the notes after them."], "whole_molecule": {"held_by": "2 bonds between its H and the face's Mo", "shortest_distances_Å": {"its H to the face's Mo": 1.76}, "its_most_stretched_bond": "H–H, by 23%", "bader_charge_of_the_bound_molecule_e": -0.16, "binding_energy_eV": {"r²SCAN+rVV10": -0.18, "rev-vdW-DF2": -0.11, "optB88-vdW": -0.09, "HSE06-D3(BJ)": 0.1, "ωB97M-V": 0.13, "spread": "0.31 eV (172%)"}, "vibrations": "calculated", "desorption": {"log10_rate_constant_per_second": {"r²SCAN+rVV10": ["at once", "at once", "at once"], "rev-vdW-DF2": ["at once", "at once", "at once"], "optB88-vdW": ["at once", "at once", "at once"], "HSE06-D3(BJ)": ["at once", "at once", "at once"], "ωB97M-V": ["at once", "at once", "at once"]}}}, "fastest_reaction_by_r²SCAN+rVV10_at_250_C": {"equation": "Mo(NMe₂)₃* + H₂ → MoH(NMe₂)₂* + HNMe₂", "sort": "transfer of its hydrogen to the fragment's NMe₂", "lengths_at_its_top_Å": {"H–H, parting": 1.09, "H–N, forming": 1.28, "Mo–H, forming": 1.83}, "barrier_eV": {"r²SCAN+rVV10": 1.02, "rev-vdW-DF2": 1.05, "optB88-vdW": 1.08, "HSE06-D3(BJ)": 0.81, "ωB97M-V": 0.79, "spread": "0.29 eV (28%)"}, "top_eV": {"r²SCAN+rVV10": 0.84, "rev-vdW-DF2": 0.93, "optB88-vdW": 0.99, "HSE06-D3(BJ)": 0.91, "ωB97M-V": 0.92, "spread": "0.15 eV (18%)"}, "reaction_energy_with_the_by_product_in_the_gas_eV": {"r²SCAN+rVV10": 0.84, "rev-vdW-DF2": 0.89, "optB88-vdW": 0.98, "HSE06-D3(BJ)": 0.77, "ωB97M-V": 0.74, "spread": "0.24 eV (29%)"}, "desorption_barrier_of_the_by_product_eV": {"r²SCAN+rVV10": 0.76, "rev-vdW-DF2": 0.66, "optB88-vdW": 0.7, "HSE06-D3(BJ)": 0.56, "ωB97M-V": 0.8, "spread": "0.24 eV (32%)"}, "vibrations": "calculated", "log10_prefactor_per_second_at_250_C": 13.8}, "log10_rate_of_the_fastest_reaction_per_site_per_second": {"r²SCAN+rVV10": [-6.8, -4.7, -3.3], "rev-vdW-DF2": [-8.0, -5.7, -4.2], "optB88-vdW": [-8.6, -6.2, -4.6], "HSE06-D3(BJ)": [-7.6, -5.4, -3.9], "ωB97M-V": [-7.8, -5.6, -4.1], "spread": [1.8, 1.5, 1.3]}, "notes_on_the_results": {"doubts": ["The bound molecule has a bond far longer than in the gas (H–H, by 23%), so it's only loosely called whole.", "D3's coefficients for Mo switch near these structures, by a step of about 0.09 eV for each such atom, so HSE06-D3(BJ)'s values are less sure."]}}}, "comparison": {"about": "These are calculated steps on ideal slabs, and no forecast of whether or where a film grows, even where the methods agree. A rule that we built on such steps called 22 of 50 published cases of selective deposition rightly (44%), where always saying “no selectivity” gets 25. What follows comes from the same states as the rates above. The precursor's uptake is how often an empty site gains it for at least a second. Where the bound molecule stays that long, every collision is assumed to count, less any that a calculated saddle before that state turns back. Otherwise it's the collisions times the chance of its likeliest reaction that leaves its central atom there. It has a range where a product can fall back or carry that atom off, or where the whole molecule, if it ignored its neighbours, would fill most sites but leaves within a second, as the further step that uses that state up takes a second or no time. Where r²SCAN+rVV10 has a by-product leave within that second, its calculated exit is the further step, and gives no range.", "log10_of_the_precursor's_uptake_on_H-terminated Si_over_that_on_SiO₂": {"r²SCAN+rVV10": [-5.9, -5.8, -5.6], "rev-vdW-DF2": [-6.1, -5.9, -5.7], "optB88-vdW": [-4.2, -4.4, -4.5], "HSE06-D3(BJ)": [-3.9, -4.1, -4.2], "spread": [2.2, 1.8, 1.5]}, "at_250_C": "By r²SCAN+rVV10, on H-terminated Si the precursor is taken up by reacting (Si–H* + Mo(NMe₂)₄ → Si–Mo(NMe₂)₃* + HNMe₂), at about 10^-2 s⁻¹. On H-terminated Si part of that reaction's way has no calculated top, so the rate may be too high. On SiO₂ the precursor is taken up by reacting (O–H* + Mo(NMe₂)₄ → O–Mo(NMe₂)₃* + HNMe₂), at about 10^4 s⁻¹. On SiO₂ DFT didn't search for a barrier on the way to that path's start, so the rate may be too high. Its calculated uptake is at least tenfold faster on SiO₂ by all 4 methods. It's over 1 s⁻¹ on both by HSE06-D3(BJ)."}}